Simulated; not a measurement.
{"formula": "FePS", "space_group": "Pmn2_1", "property": "plasma frequency and Fermi velocity", "method": {"name": "r²SCAN", "program": "The DFT code and BoltzTraP2 26.3.1", "known_error": "In our tests on 28 metals, its plasma frequencies missed the measured ones by 13% in the median and were mostly too high, most of all in the magnets Fe and FeSn, at 1.7 and 2.6 times the measured."}, "notes": ["BoltzTraP2 interpolated the bands from 1480 irreducible k-points. The sums over the Fermi surface are at 300 K, without spin–orbit coupling. The plasma frequency is Drude's, unscreened. All electrons are taken to have one mean free path λ, which isn't calculated. Correlations that make electrons heavier are left out.", "These are the figures of the magnetic order that is given, and can change much with that order.", "The remaining notes are on the crystal's structure and ground state.", "r²SCAN can give a metal moments that are too large, or that the real one lacks, and can choose the wrong order."], "caution": "Some of these results are doubtful; see the notes after them.", "values": {"plasma_frequency_eV": 1.47, "rms_fermi_velocity_1e5_m_per_s": 3.04, "resistivity_times_mean_free_path_1e-16_ohm_m2": 72.9, "lowest_plasma_frequency_eV": 0.71, "highest_plasma_frequency_eV": 1.77, "resistivity_times_mean_free_path_along_best_axis_1e-16_ohm_m2": 50.9, "resistivity_times_mean_free_path_along_worst_axis_1e-16_ohm_m2": 247}, "structure": {"cell": {"a": 3.138, "b": 5.537, "c": 4.639}, "sites": [["Fe", "2a", 0, 0.2495, 0], ["P", "2a", 0, 0.6191, 0.1867], ["S", "2a", 0, 0.8722, 0.8239]], "relaxed_in": "r²SCAN", "starting_structure": "a calculated one from the Open Quantum Materials Database"}, "ground_state": {"method": "r²SCAN", "program": "dft", "energy_above_hull_meV_per_atom": 20, "magnetic_order": "antiferromagnetic"}, "notes_on_the_results": {"notes": ["The plasma frequency is 1.77 eV along a, 1.70 along c and 0.71 along b, with a root mean square of 1.47. On their own k-mesh, these sums have 0.12 states per eV and atom at the Fermi level.", "The resistivity times λ is 50.9 × 10⁻¹⁶ Ω m² along a, 57.3 along c and 247 along b, with a harmonic mean of 72.9.", "In this method it has few carriers, whose number rests on a slight overlap of the bands, so these figures are only rough.", "The remaining notes are on the crystal's structure and ground state.", "The crystal lies 20 meV per atom above another structure of this formula, one from our own calculations in space group P2_1/c."]}, "run_times": {"this_property": ["r²SCAN single point with band energies, 8 runs (12 atoms, 576 k-points, spin-polarised): from 19 s (bands at 88 k-points) to 70 s (bands at 740 k-points) on 16 vCPUs (AMD EPYC), summing to 5.0 min.", "BoltzTraP2, band interpolation and Boltzmann transport, 4 runs (12 atoms, 8 bands): from 3 s (88 irreducible k-points) to 18 s (1,480 irreducible k-points) on 4 vCPUs (AMD EPYC), summing to 31 s.", "Together these used 81 vCPU-minutes."]}}